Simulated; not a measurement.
{"material": "amorphous Hf₅₁Nb₃₁Y₁₈ oxide", "family": "amorphous high-κ oxides", "design": {"base": "Hf", "second": "Nb", "second_percent": 31, "third": "Y", "third_percent": 18, "fourth": null, "fourth_percent": 0, "nitrogen": 0}, "nominal_atomic_percent": {"Hf": 16.64, "Nb": 10.11, "O": 67.37, "Y": 5.87}, "method": "The learned potential PET-MAD-S 1.6 cooled 6 melts of about 100 atoms (starting temperature 4200 to 4500 K) at 92 to 99 K/ps, with its pressure corrected to DFT's, to 45% of their starting temperature, and then to 300 K in a few ps. r²SCAN+rVV10 then relaxed each glass's atoms and volume at 0 K. Springs kept the hot anions from pairing. So fast a quench leaves more disorder than a real glass has, and the composition may really crystallise or unmix. VASP then calculated the cells in r²SCAN+rVV10 at one k-point, without spin. A cell counts as relaxed if no force is over 0.15 eV/Å. A learned potential proposes how the ions follow a strain or a field, and directions in which it slides are pinned. That can leave one cell's modulus a fifth too high. The moduli are Voigt's averages, an upper bound. Neighbours are counted within 1.32 times the cation's usual distance to its three nearest anions, and their means are over the cations. The mean bond length averages each kind of bond's median. The formation energy is from the elements' crystals and molecules, whose runs had their own cutoff and k-meshes, with no correction. The electrons' responses are plain r²SCAN's. The spectrum is of independent electrons on a finer mesh, with the empty bands raised by HSE06's shift. Tauc's line is fitted where α is 30,000 to 200,000 per cm, and no gap is given where it ends well below the cells' lowest transitions. The index is at 633 nm, from ε∞ in a finite field, with that spectrum's dispersion.", "check_against_measurements": {"summary": "Against measurements on dense films and bulk glasses of oxides and oxynitrides, this method's mean error, and its root-mean-square error in a change, were: density 1% low and 5% (45 cases); Young's modulus 18% low and 21% (29 cases); index 1% high and 3% (34 cases); dielectric constant κ 3% low and 37% (76 cases); Tauc gap 13% low and 23% (31 cases, and 1 with no value). Over amorphous materials of all sorts, they were 1% high and 2% for 50 bond lengths, and 1% high and 13% for 53 coordination numbers. No formation energy or thermal conductivity was compared.", "properties": {"density": {"bar": "met", "least_change_taken_as_resolved": "12%"}, "Young's modulus": {"bar": "missed, with an error in a change of 21% (23% among films), against a bar of 11% and 64% for predicting no change", "least_change_taken_as_resolved": "26%"}, "refractive index": {"bar": "missed, with an error in a change of 4.1% among films, against a bar of 3.5% and 19% for predicting no change", "least_change_taken_as_resolved": "7%"}, "dielectric constant κ": {"bar": "missed, with an error in a change of 37% (45% among films), against a bar of 15% and 90% for predicting no change", "least_change_taken_as_resolved": "57%"}, "Tauc gap": {"bar": "missed, with an error in a change of 23%, against a bar of 9% and 39% for predicting no change", "least_change_taken_as_resolved": "26%"}, "mean bond length": {"bar": "missed, with an error in a change of 2.7% among films, against a bar of 2% and 22% for predicting no change", "least_change_taken_as_resolved": "4%"}, "mean coordination number": {"bar": "missed, with an error in a change of 13% (15% among films), against a bar of 10% and 69% for predicting no change", "least_change_taken_as_resolved": "17%"}}}, "density_g_per_cm3": {"mean": 7.141, "standard_error": 0.087, "cells": 6}, "youngs_modulus_gpa": {"mean": 125.452, "standard_error": 3.23, "cells": 6}, "refractive_index": {"mean": 2.123, "standard_error": 0.009, "cells": 4}, "static_dielectric_constant": {"mean": 19.711, "standard_error": 0.988, "cells": 4}, "tauc_gap_ev": {"mean": 4.381, "standard_error": 0.032, "cells": 4}, "mean_coordination": {"mean": 6.372, "standard_error": 0.052, "cells": 6}, "mean_bond_length_angstrom": {"mean": 2.118, "standard_error": 0.003, "cells": 6}, "formation_energy_ev_per_atom": {"mean": -3.469, "standard_error": 0.006, "cells": 6}, "reuss_lower_bound_on_youngs_modulus_gpa": 113.831, "neighbours": {"Hf": {"O": {"number": 6.43, "median_distance_angstrom": 2.112}}, "Nb": {"O": {"number": 5.852, "median_distance_angstrom": 1.982}}, "O": {"Hf": {"number": 1.588, "median_distance_angstrom": 2.112}, "Nb": {"number": 0.881, "median_distance_angstrom": 1.982}, "Y": {"number": 0.615, "median_distance_angstrom": 2.326}}, "Y": {"O": {"number": 7.114, "median_distance_angstrom": 2.326}}}, "spectrum": {"note": "Near and below the gap it includes the defect states that so fast a quench leaves.", "photon_energy_ev": [3.4, 3.9, 4.4, 4.9, 5.4, 5.9, 6.4, 6.9, 7.4], "epsilon_2": [0.0, 0.003, 0.043, 0.386, 1.343, 2.475, 3.357, 3.772, 4.373]}, "notes_on_the_results": {"remarks": ["HSE06's highest filled and lowest empty levels at Γ, which may be a defect's, lie 4.37, 3.77, 4.28, 4.16 eV apart in the cells. It puts the six levels on each side of the gap 1.10 eV further apart, on average, than r²SCAN does.", "Tauc's line is fitted to the cells' mean r²SCAN spectrum of independent electrons, raised by that much, where α is 30,000 to 200,000 cm⁻¹. α first reaches 10,000 cm⁻¹ at 4.60 eV and 100,000 cm⁻¹ at 5.25 eV.", "The cells' own indices are 2.112, 2.104, 2.134, 2.143, and those cells' mean density is 7.116 g/cm³."]}, "run_times": ["melt and quench on the learned potential PET-MAD-S 1.6 (with VASP's single points, to correct its pressure), 6 runs (98 to 102 atoms): 7,016 to 7,883 s each on 4 vCPUs (AMD EPYC, Intel Xeon).", "r²SCAN+rVV10 relaxation in VASP, 6 runs (98 to 102 atoms): 342 to 1,866 s each on 16 vCPUs (AMD EPYC, Intel Xeon).", "r²SCAN response to a field in VASP, 4 runs (98 to 101 atoms): 1,507 to 2,991 s each on 16 vCPUs (AMD EPYC, Intel Xeon).", "r²SCAN+rVV10 force constants in VASP, 4 runs (98 to 101 atoms): 519 to 1,521 s each on 16 vCPUs (AMD EPYC, Intel Xeon).", "r²SCAN+rVV10 elastic constants in VASP, 6 runs (98 to 102 atoms): 825 to 1,731 s each on 16 vCPUs (AMD EPYC, Intel Xeon).", "HSE06 levels in VASP, 4 runs (98 to 101 atoms): 334 to 445 s each on 16 vCPUs (AMD EPYC).", "r²SCAN optical spectrum in VASP, 4 runs (98 to 101 atoms): 657 to 1,102 s each on 16 vCPUs (AMD EPYC, Intel Xeon)."]}